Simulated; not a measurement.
{"formula": "Mg2Cu", "space_group": "Fddd", "property": "Raman spectrum", "method": {"name": "harmonic modes at Γ, from force constants by perturbation theory in r²SCAN", "program": "The DFT code, with our own scripts for the modes and their symmetries", "known_error": "In our tests on 8 metals, half of 23 measured Raman lines were met within 2.1%, but three were 13 to 15% off."}, "notes": ["The lines' areas aren't calculated.", "The k-points can move a metal's low modes far: in our tests a denser mesh raised one by half in one metal, and made a large imaginary one real in another."], "caution": "Some of these results are doubtful; see the notes after them.", "values": {"lines_allowed_by_symmetry": 18, "strongest_line_cm-1": null, "strongest_line_percent_of_area": null, "strongest_line_efficiency_1e-9_per_cm_per_sr": null, "total_efficiency_1e-9_per_cm_per_sr": null, "lines": [{"frequency_cm-1": 113, "symmetry": "B3g", "kinetic_energy_and_motion": "Mg 79%, Cu 21%"}, {"frequency_cm-1": 123, "symmetry": "B3g", "kinetic_energy_and_motion": "Cu 56%, Mg 44%"}, {"frequency_cm-1": 134, "symmetry": "B2g", "kinetic_energy_and_motion": "Cu 54%, Mg 46%"}, {"frequency_cm-1": 138, "symmetry": "B1g", "kinetic_energy_and_motion": "Cu 98%"}, {"frequency_cm-1": 144, "symmetry": "Ag", "kinetic_energy_and_motion": "Cu 98%"}, {"frequency_cm-1": 145, "symmetry": "B2g", "kinetic_energy_and_motion": "Cu 61%, Mg 39%"}, {"frequency_cm-1": 147, "symmetry": "B3g", "kinetic_energy_and_motion": "Cu 93%"}, {"frequency_cm-1": 153, "symmetry": "B2g", "kinetic_energy_and_motion": "Cu 59%, Mg 41%"}, {"frequency_cm-1": 175, "symmetry": "B1g", "kinetic_energy_and_motion": "Mg 99%"}, {"frequency_cm-1": 222, "symmetry": "B1g", "kinetic_energy_and_motion": "Mg 100%"}, {"frequency_cm-1": 222, "symmetry": "B3g", "kinetic_energy_and_motion": "Mg 100%"}, {"frequency_cm-1": 239, "symmetry": "Ag", "kinetic_energy_and_motion": "Mg 100%"}, {"frequency_cm-1": 246, "symmetry": "B2g", "kinetic_energy_and_motion": "Mg 79%, Cu 21%"}, {"frequency_cm-1": 264, "symmetry": "B3g", "kinetic_energy_and_motion": "Mg 75%, Cu 25%"}, {"frequency_cm-1": 267, "symmetry": "Ag", "kinetic_energy_and_motion": "Mg 98%"}, {"frequency_cm-1": 267, "symmetry": "B1g", "kinetic_energy_and_motion": "Mg 99%"}, {"frequency_cm-1": 269, "symmetry": "B3g", "kinetic_energy_and_motion": "Mg 95%"}, {"frequency_cm-1": 273, "symmetry": "B2g", "kinetic_energy_and_motion": "Mg 95%"}], "optical_modes_by_where_symmetry_allows_them": {"Raman": "3Ag + 4B1g + 5B2g + 6B3g", "infrared": "3B1u + 4B2u + 5B3u", "neither Raman nor infrared": "3Au"}}, "structure": {"origin_choice": 2, "cell": {"a": 5.221, "b": 8.96, "c": 18.2}, "sites": [["Mg", "16f", 0.125, 0.2909, 0.125], ["Mg", "16g", 0.125, 0.125, 0.5413], ["Cu", "16g", 0.125, 0.125, 0.2515]], "relaxed_in": "r²SCAN", "starting_structure": "a measured one from the Crystallography Open Database"}, "ground_state": {"method": "r²SCAN", "program": "dft", "energy_above_hull_meV_per_atom": 0, "magnetic_order": "none"}, "notes_on_the_results": {"notes": ["In r²SCAN the crystal has no gap, so any laser would be in resonance.", "A separate calculation of its harmonic spectrum, by frozen waves, found no imaginary mode at its own wavevectors."]}, "run_times": {"this_property": ["r²SCAN DFPT Γ-point phonons with their ground state (12 atoms, 448 k-points): 26 min on 16 vCPUs (AMD EPYC)."]}}